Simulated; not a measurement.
{"material": "amorphous SiO₂/largely crystalline HfO₂ with an oxide layer of Ta, at 10.9×10¹⁴ cations/cm²", "family": "thinner and thicker dipole layers between amorphous silica and largely crystalline hafnia", "design": {"dopant": "Ta", "codopant": null, "share": 50, "cations": 12}, "added_cations_1e14_per_cm2": {"Ta": 10.88}, "method": "Learned potentials made this structure. NEP89 quenched the two films, and PET-MAD relaxed them, and then, with every mass set to 25 u, melted the middle of the stack at 5000 K, held it at 3200 K for 4.5 ps, cooled it to 1400 K in 9 ps and then to 100 K, and relaxed it. r²SCAN at 500 eV (PAW, Γ point, dipole correction) then relaxed it for up to 12 steps, towards 0.12 eV/Å. Atoms tagged 0 stayed where the potentials put them, and those tagged 2 moved as one body. The undoped stacks' and crystalline oxides' values were calculated beforehand in the DFT code, with the same PAW files. A threshold shift is the vacuum step of a blank, which is the same stack with a layer of HfO₂, less this stack's. The blank's layer has as many cations as this one. What HSE06 adds to the blank is taken from a blank with eight. No cell was tested for whether bonds still join the silica to the hafnia.", "check_against_measurements": "At this dose the method failed its check. With La, Al and Y, mean shifts from the blank were 0.37 V off, where predicting no shift gives 0.29, though the three came out in the measured order. From the stack with no layer, which wasn't the check's zero, they were 0.20 V off. The measured values were interpolated or scaled from other doses, and the other elements and quantities are unchecked at this one. Measured with Ta alone, in other stacks: about +0.1 V from a cap of unknown dose (Sato et al., VLSI Symposium 2008).", "limits": "There is no silicon channel, gate metal or fixed charge, and the layer was put at the interface by hand. The potentials have no explicit long-range electrostatics. PET-MAD's energies favour large dipoles more than r²SCAN's do, so it probably exaggerates differences between layers. The slab's free faces can set its gap. The melt's height is fixed by an assumed volume for each oxide, which the added thickness mostly repeats.", "note": "This is one small glass. Its step scatters from glass to glass by 0.6 to 1.2 V, depending on the layer, so only the mean of many is a prediction. A state's shares are as the DFT code divides it among the atoms, and another division would give other shares.", "zero_of_the_shifts": "The blank only adds HfO₂ to HfO₂, which should shift nothing, yet its vacuum step lies 0.41 ± 0.05 V from that of the stack with no layer, for an unknown cause. So the zero of these shifts is unsure by about that much, and those from the blank were mostly more negative than the measured ones. This layer's mean shift is negative from the blank and positive from the stack with no layer, so the calculation doesn't show which way it moves a threshold.", "threshold_shift_of_all_cells_V": {"mean": -0.365, "standard_error": 0.061, "cells": 128, "mean_from_the_stack_with_no_layer": 0.045}, "r2SCAN": {"vacuum_step_hafnia_less_silica_eV": -1.187, "slab_gap_eV": 3.52, "highest_filled_state_shares": {"Si": 0.0, "O": 0.94, "Hf": 0.06, "Ta": 0.0}, "lowest_empty_state_shares": {"Si": 0.0, "O": 0.34, "Hf": 0.02, "Ta": 0.64}, "threshold_shift_V": -0.178, "largest_force_left_eV_per_angstrom": 0.111, "dopants": {"Ta": {"effective_coordination_number": 5.23, "oxygen_bond_angstrom": 1.956, "share_of_its_oxygens_on_Si": 0.18, "share_of_its_oxygens_on_Hf": 0.55}}, "Si_O_Si_bridges": 44, "oxygens_on_one_Si": 8, "O_O_bonds": 0}, "structure_from_the_learned_potentials": {"cell_angstrom": [10.5, 10.5, 32.0], "elements": "Si O O O O Si Si O O O Si O Si O O Si Si O Si Si O O O O O O O Si O O Si O O O O O O O Si O Si Si O O Si O Si O O O O Si O O O O Si O O O Si O O Si O O Si O O Si Si Si O O O O Hf O O Hf Hf O O O O O Hf O O O O O Hf O O O Hf O O O O O O Hf O O Hf Hf Hf O O O O O Hf O O Hf Hf Hf O O Hf O O Hf O O O O Hf Hf O O Hf O Hf O Hf Hf O Hf Hf O O O Ta O Ta O O Ta O O O O O Ta O Ta Ta O O O O O O O O Ta O O O Ta O Ta O O O O O Ta O O Ta Ta", "tags": "111110100100100011010101010011010011110010011010100100100001111001011011112111211211121112121122212211112122121221111112222221212122112222122222111111111111111111111111111111111111111111", "positions_angstrom": [[9.624, 2.61, 12.551], [4.49, 8.206, 12.3], [1.918, 8.169, 11.293], [7.032, 9.321, 12.35], [0.016, 3.933, 12.438], [1.683, 9.349, 6.219], [9.135, 6.894, 9.861], [3.358, 4.165, 8.815], [4.925, 0.256, 5.977], [8.283, 8.128, 10.402], [9.61, 0.079, 6.404], [5.833, 0.377, 8.444], [4.136, 1.774, 11.742], [0.012, 7.313, 9.096], [5.95, 8.423, 5.648], [5.747, 9.278, 8.714], [8.145, 1.874, 10.258], [1.677, 10.185, 12.776], [7.364, 8.308, 6.492], [6.734, 3.344, 12.378], [2.105, 6.207, 8.063], [0.56, 6.255, 12.989], [8.967, 1.576, 6.226], [8.635, 2.144, 16.073], [4.511, 8.769, 7.768], [5.569, 8.921, 10.22], [7.072, 8.589, 8.075], [4.584, 9.181, 6.174], [7.853, 0.29, 10.494], [0.457, 0.086, 15.372], [1.116, 0.447, 8.524], [6.988, 2.478, 17.847], [8.209, 4.13, 6.916], [3.106, 8.949, 5.496], [7.024, 4.53, 15.656], [3.044, 6.317, 12.934], [9.551, 5.264, 16.252], [7.096, 3.009, 10.813], [8.014, 2.541, 7.148], [8.266, 6.064, 8.816], [6.321, 5.477, 14.519], [0.682, 6.831, 7.691], [0.907, 7.991, 6.613], [9.902, 9.493, 11.754], [5.488, 9.355, 11.765], [1.533, 2.036, 8.51], [8.329, 9.456, 11.306], [8.243, 2.182, 8.72], [1.472, 5.148, 10.508], [2.145, 10.183, 7.531], [6.48, 2.259, 6.74], [1.026, 9.547, 11.445], [10.131, 0.107, 7.961], [10.202, 5.732, 7.035], [1.767, 1.234, 17.771], [7.892, 6.78, 6.322], [8.597, 5.654, 7.266], [3.987, 2.076, 7.55], [8.492, 9.428, 6.084], [9.48, 5.883, 11.053], [1.812, 6.4, 13.976], [3.643, 6.468, 10.298], [9.55, 2.086, 11.015], [5.31, 1.259, 7.181], [0.48, 10.253, 5.525], [3.671, 2.033, 10.199], [3.064, 2.584, 8.748], [1.225, 10.388, 10.056], [4.723, 0.265, 11.894], [2.675, 5.5, 9.382], [3.282, 7.317, 11.664], [0.336, 5.303, 11.687], [10.161, 3.438, 17.729], [3.305, 7.63, 22.268], [1.952, 9.206, 24.69], [4.823, 5.266, 17.988], [9.019, 1.665, 22.275], [0.093, 6.006, 18.689], [8.95, 9.206, 24.688], [0.123, 1.668, 16.792], [3.916, 3.873, 20.414], [3.702, 8.88, 26.503], [2.35, 5.03, 20.632], [1.641, 7.855, 14.709], [0.346, 2.494, 22.363], [1.948, 1.234, 24.488], [1.94, 6.131, 22.238], [2.398, 6.516, 17.478], [3.726, 5.217, 22.892], [5.451, 3.955, 24.688], [3.604, 2.525, 21.878], [8.952, 3.958, 24.692], [5.264, 6.534, 22.372], [5.659, 8.391, 21.824], [3.701, 1.188, 26.443], [0.2, 6.44, 26.453], [3.703, 10.319, 24.972], [9.31, 8.515, 19.803], [7.202, 6.438, 26.448], [1.952, 3.958, 24.687], [5.448, 5.215, 20.755], [7.144, 0.177, 22.727], [0.233, 10.436, 22.87], [7.359, 9.372, 20.928], [0.204, 3.628, 26.502], [6.931, 7.629, 19.693], [5.451, 7.734, 26.078], [0.2, 10.321, 24.973], [8.775, 6.926, 18.803], [7.2, 3.629, 26.504], [0.125, 5.296, 22.896], [0.2, 8.882, 26.502], [8.949, 1.235, 24.492], [3.826, 2.506, 18.847], [7.37, 4.088, 20.929], [1.847, 8.336, 19.927], [8.802, 2.875, 20.68], [0.218, 9.373, 21.061], [3.755, 9.264, 21.171], [8.95, 7.735, 26.079], [8.952, 6.486, 24.494], [3.703, 6.438, 26.45], [5.451, 2.483, 26.078], [5.449, 1.234, 24.492], [0.201, 1.188, 26.445], [5.572, 1.499, 22.376], [7.199, 8.88, 26.503], [0.336, 7.58, 22.027], [5.449, 6.482, 24.495], [7.042, 6.94, 14.496], [8.951, 2.483, 26.078], [1.95, 7.736, 26.082], [2.281, 3.957, 17.418], [7.238, 5.545, 22.752], [0.202, 5.073, 24.979], [5.452, 9.205, 24.686], [3.702, 5.072, 24.977], [7.202, 1.187, 26.449], [1.915, 1.388, 22.44], [7.202, 5.07, 24.977], [1.95, 6.486, 24.498], [1.951, 2.483, 26.074], [7.202, 10.321, 24.975], [3.701, 3.629, 26.502], [3.146, 0.698, 15.234], [8.734, 5.812, 20.732], [0.689, 5.087, 17.246], [1.471, 2.485, 15.474], [7.912, 8.098, 15.692], [4.175, 3.404, 15.916], [9.039, 0.148, 20.948], [5.562, 6.965, 18.496], [2.842, 2.085, 12.688], [4.619, 8.04, 17.318], [7.754, 4.906, 18.581], [4.823, 5.798, 15.086], [4.232, 7.512, 19.735], [5.122, 1.056, 19.054], [5.411, 0.122, 20.837], [7.651, 0.76, 17.2], [2.828, 8.283, 18.339], [6.874, 0.031, 18.826], [3.782, 0.06, 22.852], [9.524, 7.98, 16.942], [3.828, 10.02, 19.088], [6.48, 4.818, 13.04], [8.303, 8.201, 22.262], [7.216, 7.161, 17.265], [8.09, 2.792, 13.126], [0.386, 8.787, 15.729], [5.272, 2.671, 12.476], [9.353, 8.491, 14.543], [1.94, 5.381, 15.251], [9.128, 6.552, 22.419], [7.217, 9.827, 15.938], [8.176, 3.91, 17.021], [4.9, 0.955, 17.154], [1.523, 9.064, 17.261], [1.948, 0.024, 20.988], [10.45, 1.628, 13.471], [7.142, 2.813, 22.594], [3.655, 5.117, 16.44], [9.346, 0.318, 17.714], [5.806, 2.562, 20.415], [3.197, 1.926, 16.745], [1.782, 1.19, 13.958]]}, "structure_after_r2SCAN": {"cell_angstrom": [10.5, 10.5, 32.0], "elements": "Si O O O O Si Si O O O Si O Si O O Si Si O Si Si O O O O O O O Si O O Si O O O O O O O Si O Si Si O O Si O Si O O O O Si O O O O Si O O O Si O O Si O O Si O O Si Si Si O O O O Hf O O Hf Hf O O O O O Hf O O O O O Hf O O O Hf O O O O O O Hf O O Hf Hf Hf O O O O O Hf O O Hf Hf Hf O O Hf O O Hf O O O O Hf Hf O O Hf O Hf O Hf Hf O Hf Hf O O O Ta O Ta O O Ta O O O O O Ta O Ta Ta O O O O O O O O Ta O O O Ta O Ta O O O O O Ta O O Ta Ta", "tags": "111110100100100011010101010011010011110010011010100100100001111001011011112111211211121112121122212211112122121221111112222221212122112222122222111111111111111111111111111111111111111111", "positions_angstrom": [[9.662, 2.492, 12.527], [4.472, 8.215, 12.295], [1.904, 8.095, 11.308], [7.041, 9.299, 12.344], [-0.064, 3.87, 12.34], [1.683, 9.349, 6.219], [9.141, 6.884, 9.865], [3.358, 4.165, 8.815], [4.925, 0.256, 5.977], [8.259, 8.098, 10.392], [9.61, 0.079, 6.404], [5.833, 0.377, 8.444], [4.176, 1.771, 11.709], [0.012, 7.313, 9.096], [5.95, 8.423, 5.648], [5.747, 9.278, 8.714], [8.187, 1.8, 10.238], [1.721, 10.147, 12.725], [7.364, 8.308, 6.492], [6.814, 3.245, 12.347], [2.105, 6.207, 8.063], [0.677, 6.091, 13.041], [8.967, 1.576, 6.226], [8.964, 2.017, 15.965], [4.511, 8.769, 7.768], [5.566, 8.904, 10.216], [7.072, 8.589, 8.075], [4.584, 9.181, 6.174], [7.842, 0.229, 10.45], [0.744, -0.025, 15.348], [1.116, 0.447, 8.524], [7.279, 2.318, 17.704], [8.209, 4.13, 6.916], [3.106, 8.949, 5.496], [7.302, 4.414, 15.551], [3.164, 6.182, 12.828], [9.849, 5.066, 16.14], [7.172, 2.955, 10.792], [8.014, 2.541, 7.148], [8.266, 6.064, 8.816], [6.595, 5.387, 14.438], [0.682, 6.831, 7.691], [0.907, 7.991, 6.613], [9.912, 9.453, 11.721], [5.495, 9.343, 11.76], [1.533, 2.036, 8.51], [8.331, 9.419, 11.291], [8.243, 2.182, 8.72], [1.482, 5.122, 10.5], [2.145, 10.183, 7.531], [6.48, 2.259, 6.74], [1.036, 9.496, 11.418], [10.131, 0.107, 7.961], [10.202, 5.732, 7.035], [2.119, 1.069, 17.709], [7.892, 6.78, 6.322], [8.597, 5.654, 7.266], [3.987, 2.076, 7.55], [8.492, 9.428, 6.084], [9.526, 5.938, 11.093], [1.997, 6.23, 13.936], [3.665, 6.477, 10.249], [9.599, 1.928, 11.002], [5.31, 1.259, 7.181], [0.48, 10.253, 5.525], [3.699, 2.02, 10.175], [3.064, 2.584, 8.748], [1.249, 10.341, 10.034], [4.755, 0.266, 11.874], [2.675, 5.5, 9.382], [3.309, 7.288, 11.632], [0.351, 5.257, 11.685], [10.435, 3.282, 17.687], [3.804, 7.381, 22.145], [2.434, 8.913, 24.508], [5.174, 4.933, 17.895], [9.462, 1.432, 22.101], [0.507, 5.829, 18.522], [9.433, 8.913, 24.507], [0.433, 1.492, 16.841], [4.362, 3.67, 20.335], [4.185, 8.587, 26.321], [2.794, 4.812, 20.465], [1.926, 7.704, 14.643], [0.796, 2.214, 22.216], [2.43, 0.94, 24.307], [2.408, 5.906, 22.069], [2.78, 6.288, 17.369], [4.227, 4.935, 22.668], [5.934, 3.661, 24.507], [4.067, 2.276, 21.773], [9.434, 3.665, 24.51], [5.734, 6.315, 22.207], [6.127, 8.178, 21.686], [4.183, 0.894, 26.261], [0.682, 6.146, 26.272], [4.185, 10.026, 24.79], [9.757, 8.287, 19.65], [7.684, 6.145, 26.266], [2.435, 3.664, 24.506], [5.923, 5.064, 20.518], [7.609, -0.074, 22.538], [0.744, 10.129, 22.697], [7.844, 9.123, 20.795], [0.686, 3.335, 26.32], [7.382, 7.384, 19.598], [5.933, 7.44, 25.897], [0.683, 10.028, 24.792], [9.192, 6.717, 18.652], [7.682, 3.335, 26.322], [0.61, 5.033, 22.71], [0.683, 8.588, 26.32], [9.431, 0.941, 24.31], [4.189, 2.297, 18.79], [7.814, 3.851, 20.772], [2.343, 8.056, 19.82], [9.24, 2.637, 20.502], [0.696, 9.118, 20.898], [4.22, 9.015, 21.015], [9.433, 7.441, 25.898], [9.435, 6.192, 24.313], [4.185, 6.144, 26.269], [5.933, 2.189, 25.896], [5.931, 0.94, 24.311], [0.683, 0.894, 26.263], [6.021, 1.258, 22.223], [7.682, 8.586, 26.321], [0.802, 7.317, 21.856], [5.931, 6.188, 24.313], [7.359, 6.82, 14.387], [9.434, 2.189, 25.896], [2.433, 7.442, 25.901], [2.627, 3.753, 17.34], [7.716, 5.271, 22.572], [0.684, 4.78, 24.798], [5.935, 8.911, 24.505], [4.184, 4.778, 24.796], [7.684, 0.894, 26.268], [2.378, 1.121, 22.267], [7.684, 4.777, 24.795], [2.432, 6.192, 24.316], [2.434, 2.19, 25.893], [7.685, 10.028, 24.794], [4.183, 3.336, 26.321], [3.364, 0.648, 15.095], [9.208, 5.552, 20.562], [1.031, 4.852, 17.09], [1.632, 2.397, 15.461], [8.243, 7.957, 15.589], [4.433, 3.258, 15.748], [9.519, -0.088, 20.786], [6.026, 6.588, 18.469], [2.877, 2.088, 12.638], [5.037, 7.622, 17.238], [8.025, 4.748, 18.467], [5.098, 5.705, 14.986], [4.694, 7.268, 19.628], [5.496, 0.863, 18.921], [5.822, -0.088, 20.668], [7.937, 0.612, 17.003], [3.29, 8.046, 18.2], [7.231, -0.124, 18.638], [4.236, -0.209, 22.686], [9.876, 7.816, 16.843], [4.269, 9.758, 18.899], [6.684, 4.742, 12.959], [8.785, 7.942, 22.096], [7.595, 6.98, 17.161], [8.117, 2.583, 13.099], [0.724, 8.664, 15.693], [5.316, 2.667, 12.436], [9.694, 8.382, 14.479], [2.18, 5.2, 15.189], [9.602, 6.279, 22.248], [7.49, 9.663, 15.779], [8.479, 3.752, 16.882], [5.203, 0.811, 17.009], [1.942, 8.857, 17.175], [2.413, -0.207, 20.784], [10.553, 1.606, 13.482], [7.602, 2.563, 22.447], [4.008, 4.979, 16.374], [9.612, 0.098, 17.551], [6.236, 2.361, 20.288], [3.515, 1.793, 16.636], [1.886, 1.133, 13.919]]}, "run_times": ["melt and quench of 2 cells with the learned potential PET-MAD, 64 runs (186 atoms): 2,757 to 5,511 s each on 4 vCPUs (AMD EPYC, Intel Xeon).", "r²SCAN relaxation, 128 runs (186 atoms): 140 to 1,916 s each on 16 vCPUs (AMD EPYC, Intel Xeon).", "HSE06 single point, 4 runs (186 atoms): 699 to 1,373 s each on 16 vCPUs (AMD EPYC, Intel Xeon)."]}